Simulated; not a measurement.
{"series": "As on Y's site in different crystals", "what_changes": "the host, in order of its band gap", "about": "These values are gathered from the members' own records, and the series may have further members that aren't given here. A pair of members is compared in the methods that have both. The methods disagree on it if two put it in opposite orders, each by more than any stated margin, and it's otherwise too close to tell if one is within that margin. Signs are counted likewise. A percentage is null where the mean size is within the margin. Agreement between methods doesn't show that they're right.", "quantities": [{"quantity": "the donor level, at which it stops being positive, in eV below the conduction-band bottom", "methods_and_checks": ["Each member is one guest atom in a supercell at one k-point, corrected for the cell's size, and usually by a larger cell in r²SCAN, which in narrow gaps has four. With VASP its structures were searched for in PBEsol and relaxed in r²SCAN, with rVV10 where that is named. The hybrids HSE06 and DD-RSH-CAM, in our DFT code, start mainly from those and from each other's, and r²SCAN's levels are set against HSE06's band edges, so the three aren't independent. Spin–orbit coupling is left out. Where an element has several sites, members may be on different ones. A value that isn't settled is left out, and the members' own records have further doubts. On 104 measured levels r²SCAN was 14% of the gap off on average, which passed our mark. It missed on 3d metals on a site and in Ge. On 105 measured levels HSE06 was 13% of the gap off on average, which passed our mark. It missed on 3d metals on a site, on interstitials and in Ge. On 98 measured levels DD-RSH-CAM was 16% of the gap off on average, which passed our mark. It missed on 3d metals on a site, on interstitials, in Ge, on single acceptors, on interstitial hydrogen and on 3d metals. The tests of the method as it's run here weren't blind: the calculation, and our rules for which values count, were refined after results on those cases had been seen, though nothing was fitted to them. In earlier blind tests against measurement, all three passed our mark on hydrogen and missed it on single donors, and r²SCAN passed it on 3d metals and missed it on single acceptors. A level in the gap is never negative, so the tally of signs says nothing here."], "members": [{"member": "YAl3N4 (Cm)", "note": "It is (+2/0) in HSE06 and DD-RSH-CAM. It isn't settled in r²SCAN.", "HSE06": 0.96, "DD-RSH-CAM": 0.94}, {"member": "Y2O3 (Ia-3)", "note": "It is (+2/0) in each method.", "r²SCAN": 3.17, "HSE06": 3.2, "DD-RSH-CAM": 3.6}, {"member": "Y3Al5O12 (Ia-3d)", "note": "It is (+2/0) in HSE06 and DD-RSH-CAM.", "r²SCAN": 4.59, "HSE06": 4.68, "DD-RSH-CAM": 5.26}, {"member": "YOF (R-3m)", "note": "It is (+2/0) in each method.", "r²SCAN": 4.17, "HSE06": 3.99, "DD-RSH-CAM": 4.45}], "agreement": {"margin": 0.05, "all methods": {"on_each_member's_sign": {"agree": 4, "disagree": 0}, "on_each_pair's_order": {"agree": 6, "disagree": 0}}, "DD-RSH-CAM against HSE06": {"on_each_member's_sign": {"agree": 4, "disagree": 0}, "on_each_pair's_order": {"agree": 6, "disagree": 0}, "mean_difference": 0.355, "mean_absolute_difference_as_percent_of_the_mean_size": 11.4, "mean_absolute_difference_in_changes_between_members_as_percent_of_their_mean_size": 15.6}, "r²SCAN against HSE06": {"on_each_member's_sign": {"agree": 3, "disagree": 0}, "on_each_pair's_order": {"agree": 3, "disagree": 0}, "mean_difference": 0.02, "mean_absolute_difference_as_percent_of_the_mean_size": 2.5, "mean_absolute_difference_in_changes_between_members_as_percent_of_their_mean_size": 18.2}}}, {"quantity": "the acceptor level, at which it turns negative, in eV above the valence-band top", "methods_and_checks": ["Each member is one guest atom in a supercell at one k-point, corrected for the cell's size, and usually by a larger cell in r²SCAN, which in narrow gaps has four. With VASP its structures were searched for in PBEsol and relaxed in r²SCAN, with rVV10 where that is named. The hybrids HSE06 and DD-RSH-CAM, in our DFT code, start mainly from those and from each other's, and r²SCAN's levels are set against HSE06's band edges, so the three aren't independent. Spin–orbit coupling is left out. Where an element has several sites, members may be on different ones. A value that isn't settled is left out, and the members' own records have further doubts. On 104 measured levels r²SCAN was 14% of the gap off on average, which passed our mark. It missed on 3d metals on a site and in Ge. On 105 measured levels HSE06 was 13% of the gap off on average, which passed our mark. It missed on 3d metals on a site, on interstitials and in Ge. On 98 measured levels DD-RSH-CAM was 16% of the gap off on average, which passed our mark. It missed on 3d metals on a site, on interstitials, in Ge, on single acceptors, on interstitial hydrogen and on 3d metals. The tests of the method as it's run here weren't blind: the calculation, and our rules for which values count, were refined after results on those cases had been seen, though nothing was fitted to them. In earlier blind tests against measurement, all three passed our mark on hydrogen and missed it on single donors, and r²SCAN passed it on 3d metals and missed it on single acceptors. A level in the gap is never negative, so the tally of signs says nothing here."], "members": [{"member": "YAl3N4 (Cm)", "note": "It is (0/−2) in DD-RSH-CAM. None was found in HSE06. It isn't settled in r²SCAN.", "DD-RSH-CAM": 4.23}, {"member": "Y2O3 (Ia-3)", "note": "It is (0/−2) in each method.", "r²SCAN": 4.38, "HSE06": 4.44, "DD-RSH-CAM": 5.59}, {"member": "Y3Al5O12 (Ia-3d)", "note": "It is (0/−2) in each method.", "r²SCAN": 4.92, "HSE06": 4.91, "DD-RSH-CAM": 6.14}, {"member": "YOF (R-3m)", "note": "It is (0/−2) in each method.", "r²SCAN": 4.83, "HSE06": 4.86, "DD-RSH-CAM": 6.13}], "agreement": {"margin": 0.05, "all methods": {"on_each_member's_sign": {"agree": 3, "disagree": 0}, "on_each_pair's_order": {"agree": 2, "disagree": 0, "too_close_to_tell": 1}}, "r²SCAN against DD-RSH-CAM": {"on_each_member's_sign": {"agree": 3, "disagree": 0}, "on_each_pair's_order": {"agree": 2, "disagree": 0, "too_close_to_tell": 1}, "mean_difference": -1.24, "mean_absolute_difference_as_percent_of_the_mean_size": 20.9, "mean_absolute_difference_in_changes_between_members_as_percent_of_their_mean_size": 16.4}, "HSE06 against DD-RSH-CAM": {"on_each_member's_sign": {"agree": 3, "disagree": 0}, "on_each_pair's_order": {"agree": 2, "disagree": 0, "too_close_to_tell": 1}, "mean_difference": -1.22, "mean_absolute_difference_as_percent_of_the_mean_size": 20.4, "mean_absolute_difference_in_changes_between_members_as_percent_of_their_mean_size": 21.8}}}, {"quantity": "formation energy from the elements at 0 K, with the Fermi level in mid-gap, in eV", "methods_and_checks": ["The guest comes from its element at 0 K, and any atom that it replaces returns to its own, so no compound limits their chemical potentials. The Fermi level is in the middle of HSE06's gap, and each method has its own lowest charge there. The elements have r²SCAN's structures and magnetic orders in each method, but for weak moments and moves worth under 0.05 eV, and any change that r²SCAN found in a larger supercell is added in each. Unless it's noted otherwise, the r²SCAN and rev-vdW-DF2 values are VASP's, shifted by our DFT code's difference from it on single points in r²SCAN. The HSE06 value comes from the same code and supercells as its levels, with no dispersion forces. The rev-vdW-DF2 value comes from single points in VASP on r²SCAN's structures and spins, at each charge within 0.5 eV of the lowest in r²SCAN. HSE06's and rev-vdW-DF2's formation energies haven't been checked against measurements."], "members": [{"member": "YAl3N4 (Cm)", "note": "HSE06's value rests on elemental Y, and a hybrid is poorly suited to a metal with partly filled d bands.", "HSE06": 2.48}, {"member": "Y2O3 (Ia-3)", "r²SCAN": 7.7, "rev-vdW-DF2": 7.09}, {"member": "Y3Al5O12 (Ia-3d)", "note": "HSE06's value rests on elemental Y, and a hybrid is poorly suited to a metal with partly filled d bands.", "r²SCAN": 8.7, "HSE06": 8.55, "rev-vdW-DF2": 7.86}, {"member": "YOF (R-3m)", "note": "HSE06's value rests on elemental Y, and a hybrid is poorly suited to a metal with partly filled d bands.", "r²SCAN": 7.89, "HSE06": 7.63, "rev-vdW-DF2": 7.27}], "agreement": {"margin": 0.1, "all methods": {"on_each_member's_sign": {"agree": 3, "disagree": 0}, "on_each_pair's_order": {"agree": 3, "disagree": 0}}, "r²SCAN against HSE06": {"on_each_member's_sign": {"agree": 2, "disagree": 0}, "on_each_pair's_order": {"agree": 1, "disagree": 0}, "mean_difference": 0.205, "mean_absolute_difference_as_percent_of_the_mean_size": 2.5, "mean_absolute_difference_in_changes_between_members_as_percent_of_their_mean_size": 12.0}, "rev-vdW-DF2 against HSE06": {"on_each_member's_sign": {"agree": 2, "disagree": 0}, "on_each_pair's_order": {"agree": 1, "disagree": 0}, "mean_difference": -0.525, "mean_absolute_difference_as_percent_of_the_mean_size": 6.5, "mean_absolute_difference_in_changes_between_members_as_percent_of_their_mean_size": 35.9}}}]}